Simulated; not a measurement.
{"formula": "Sc5Re2C7", "space_group": "Cmmm", "property": "Bader charges", "method": {"name": "r²SCAN, with Bader's analysis of the density", "program": "our DFT code", "known_error": "In our tests on over 100 crystals, our DFT code's and VASP's mean charges of an element differed by 0.01 e in the median, and by about 0.3 e at most, in perchlorates, where our DFT code's match a calculation with all the electrons."}, "notes": ["Sites are numbered by element in the order of the structure's list, and are given only where an element's atoms differ by 0.05 e or more.", "A Bader charge is not an oxidation state: in a salt it's usually smaller, and in an alloy it also counts how the atoms share the space.", "Our own script averages the atoms' charges, and gives any maximum of the density on a bond between two like atoms of a non-metal or metalloid to those atoms.", "Electrons between the atoms, as in an electride, count as an atom's unless the density has a maximum there.", "The values leave out spin–orbit coupling."], "values": {"mean_charges_e": {"Sc": 1.68, "Re": 0.55, "C": -1.36}, "charges_of_unlike_sites_e": {"Sc1": 1.73, "Sc2": 1.67, "C1": -0.95, "C2": -1.67, "C3": -0.95, "C4": -1.67}, "mean_basin_volumes_Å3": {"Sc": 9.8, "Re": 17.4, "C": 12.4}}, "structure": {"cell": {"a": 7.772, "b": 13.658, "c": 3.215}, "sites": [["Sc", "2a", 0, 0, 0], ["Sc", "8q", 0.2105, 0.3717, 0.5], ["Re", "4i", 0, 0.2152, 0], ["C", "2b", 0.5, 0, 0], ["C", "4e", 0.25, 0.25, 0], ["C", "4g", 0.3269, 0, 0], ["C", "4j", 0, 0.1191, 0.5]], "relaxed_in": "r²SCAN", "starting_structure": "a calculated one from the Materials Project"}, "ground_state": {"method": "r²SCAN", "program": "our DFT code", "energy_above_hull_meV_per_atom": 0, "magnetic_order": "none"}, "run_times": {"this_property": ["Our DFT code, r²SCAN single point with Bader charges (14 atoms, 540 k-points): 10 s on 16 vCPUs (AMD EPYC)."]}}